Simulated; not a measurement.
{"film": "amorphous In–Ga–Zn oxide (In:Ga:Zn = 3:2:1)", "defect": "one added H", "series": "Added H atoms in amorphous In–Ga–Zn oxide (In:Ga:Zn = 3:2:1), from site to site", "method": "Plane-wave PAW DFT in our DFT code, at the one k-point (¼, ¼, ¼) and at the film's own fixed lattice. r²SCAN found the structures, with the middle of a smooth cutoff at 330 eV in the searches and then at 540 eV. HSE06, DD-PBE0 and HISS are single points at those structures, at 510 eV. DD-PBE0 has 1/ε∞ = 0.267 of exact exchange, by the film's calculated ε∞, and HISS is a double range-separated hybrid. An even number of electrons was relaxed without spin, and then tested for a lower magnetic state in r²SCAN, but in the hybrids only at saddles with a narrow gap. \"HSE06, relaxed\" is no single point, but has each structure converged again in HSE06. At each charge DFT relaxed starting structures about the site, and for a full shell that stayed there a learned potential proposed more. The lowest form at the site was taken, which needn't be the lowest in the cell. Where hops were searched, it then settled, step by step, into any lower minimum that it reaches with its electrons kept, either over less than 0.2 eV or, if that minimum is no hop away, by a way no higher than its lowest hop. Values are for the settled form unless they say otherwise. H was searched throughout one sphere, of radius 3.5 Å about an O, so its forms lie at different places. At +1 it's a hydroxyl. At −1 it was searched as H⁻ on metal, and separately as a hydroxyl beside two electrons that metals trap within 4.2 Å of the H, and a level takes the lower of those in each method unless it says otherwise. That second search mostly began by drawing two metals together as the O between them made way. It had no learned potential, hops or settling, so how fast its form arises is unknown, and charge 0 wasn't started from it. A formation energy has the Fermi level at the conduction edge, counts O from ½O₂ and H from ½H₂ at rest, and has Kumagai and Oba's correction for a charge's images. A level (q/q′) is the Fermi level at which those charges tie. Levels are counted from the same method's conduction edge in the perfect cell, with its atoms at rest, so a negative one is in the gap and a positive one in the band. That edge is at Γ, from a 2×2×2 mesh. Electrons that spread over more than a quarter of the atoms are the band's, and give no value. Atoms' shares and charges, lengths and harmonic wavenumbers are r²SCAN's. A free energy adds the ideal gas and three modes for each atom that comes or goes, and no other change in the film's vibrations or edges. To see whether the glass itself had relaxed, each full shell's form was undone, with any missing O put back in the best of up to 25 holes. A form one hop away wasn't, and may include such a gain. It's the end of one of the lowest few hops, and others may end lower. In, Ga and Zn count as bonded to O within 2.65, 2.35 and 2.5 Å, and to H within 2.45, 2.2 and 2.25. A bond to O is broken or made if it passes that by 0.15 Å on both sides. Coordinates are in Å from the O, the vacant site, the H or the middle of two H.", "film's_making": "The film is modelled by 8 cubic, periodic and stoichiometric cells of 174 atoms, with no surface and no hydrogen of their own. A learned potential cooled each from a melt, at 10 K/ps from 1,900 to 700 K, at no pressure. r²SCAN relaxed the cells to zero pressure, though a cube keeps a shear stress of about 1 GPa, and aged them: it put a vacancy (neutral, and +2) or a proton at each O, or a hydride beside each metal atom, relaxed, undid that and relaxed again, and kept any form that was over 0.04 eV lower with no O–O or metal–metal bond. A wider search can still find lower ones. A sputtered or ALD film isn't made so, and its structure may differ.", "known_errors": "At 34 sites r²SCAN's search was repeated with twice the effort and another seed. Of their 60 forms, 49 kept their energy within 0.05 eV. Seven came out lower, by up to 0.4 eV (about 30% of r²SCAN's gap), and four higher, by up to 0.75. Forms in five compositions were relaxed again in cells eight times as large, in r²SCAN at the lower cutoff and with no new search. Some bare vacancies then gave their electrons to the band, and fell by 0.4 to 1.5 eV (30% of r²SCAN's gap or more), so the small cell can hold forms that a film wouldn't. They were all three neutral ones whose filled level lay within 0.3 eV of the conduction edge, three of 13 from there to 0.7, and seven of nine at +1 within 0.6, but none of 13 deeper forms. With electrons kept at the defect, 39 levels moved by 0.05 eV (root mean square; 4% of that gap), and 81 formation energies by 0.06, but 20 others, in which more than five atoms move over 0.5 Å, by 0.18 (15%). At the same structures, 16 r²SCAN levels differed in VASP by 0.04 eV, and 40 formation energies by 0.07 (root mean squares; 3 and 5% of the gap). From each method's conduction edge, 29 levels lay on average 0.57 eV higher in r²SCAN than in the RPA with G₀W₀'s edge, and 0.40 higher in HSE06 (19 and 14% of G₀W₀'s gap). DD-PBE0's and HISS's differed from the RPA's by 2 and 5% of it (root mean squares), though their gaps are 17% wider. Those tests were made before the hydroxyl was searched at −1. With about twice the starts its energy stayed within 0.05 eV at 17 of 24 sites, fell at six, by up to 0.3 eV (about 25% of r²SCAN's gap), and rose at one, by 0.4. A site then also starts from the whole cell's other minima, which lowered about one in eight, by a median of 0.3 eV and up to 1.2. Others may be missed by as much. In cells eight times as large, 20 forms with two electrons trapped beside one H were relaxed again too. Five of the nine whose filled level lay over r²SCAN's conduction edge or within 0.3 eV of it gave them to the band, but none of 11 deeper ones. With their electrons kept, their levels moved by 0.05 eV (root mean square; 3% of r²SCAN's gap). With the hydroxyl, 13 r²SCAN levels differed in VASP by 0.02 eV (2% of the gap), and 11 lay on average 0.57 eV over the RPA's, HSE06's 0.36 over, DD-PBE0's 0.04 under and HISS's 0.06 over (19, 12, 1 and 2% of G₀W₀'s gap). The correction for images puts its whole charge at the H, which by a model of two point charges lowers its level by about 0.02 eV.", "lab_check": "We found no measured thermodynamic level or formation energy of this defect in an amorphous film, so those and their trends with composition are unchecked. r²SCAN and HSE06 make H a shallow donor in crystalline ZnO, In₂O₃ and β-Ga₂O₃, as H or muonium is observed to be, while DD-PBE0 and HISS put its (+1/−1) level 0.3 eV under β-Ga₂O₃'s conduction edge. In dense amorphous InGaZnO₄ each method makes the lowest H⁺ stabler than the lowest H⁻ up to the conduction edge, in all eight cells, and in HSE06 no neutral atom was stable at any of 58 sites, as measured carriers and muons imply. A hydroxyl beside two trapped electrons, which was searched after that check, is stabler than the cell's lowest H⁺ at the edge in one of them in DD-PBE0 and HISS, and in none in r²SCAN or HSE06. With no bar set, H⁻'s filled level there (at the 50 or so sites where it stood out from the valence band) was on average 27% shallower in HSE06 than a measured state that grows with H but may be OH's, and 3 to 6% deeper in HISS and DD-PBE0. Five of hydrogen's harmonic wavenumbers in crystalline ZnO and In₂O₃ were 5.3% from measured ones in r²SCAN (root mean square, with the stretches' anharmonicity taken out), which just misses our bar of 5%. HSE06's gap of amorphous InGaZnO₄ is 21% under measured ones, and DD-PBE0's and HISS's are 8 to 9% over.", "cell": {"atoms": "In36 Ga24 Zn12 O102", "side_Å": 12.98, "film's_density_g/cm³": 6.15}, "site": "cell 5, site 110, an O that was chosen at random, apart from its cell's others", "cell's_gap_eV": {"r²SCAN": 1.36, "HSE06": 2.47, "DD-PBE0": 3.33, "HISS": 3.4, "HSE06, relaxed": 2.52}, "calculated_static_permittivity_in_the_correction": 14.0, "charges": [{"charge": "+1", "starting_structures": "55, of which 14 went to another place or bonding", "hydrogen_is": "a hydroxyl", "hydrogen": [{"nearest_O_Å": 0.974, "next_O_Å": 2.04, "between_those_O_Å": 2.66, "nearest_O's_metals": "Ga at 2.04 Å (5 O), Zn at 2.19 Å (5 O), In at 2.21 Å (7 O)", "Bader_charge_e": 0.59}], "from_the_chosen_site_Å": 3.08, "film's_change": {"furthest_move": "O by 0.56 Å", "move_over_0.5_Å": "1 O", "bonds_broken": "1 In–O and 1 Ga–O", "bonds_made": "1 In–O and 1 Ga–O"}, "atoms_within_3.5_Å_xyz": "H 0.00 0.00 0.00; O 0.70 -0.18 0.65; O -0.51 1.93 -0.43; Zn 1.48 1.72 -0.11; O -0.42 -1.88 -1.24; Ga -0.45 -0.47 2.30; In 1.18 -2.29 0.21; O -2.07 -0.98 1.48; O -0.55 1.40 2.53; Ga -1.31 2.39 1.17; O 2.37 0.35 -1.86; In -1.52 1.42 -2.21; O 0.75 -2.18 2.37; In 1.15 -1.00 -2.93; In -2.11 -2.56 0.01", "H's_wavenumbers_cm⁻¹": [3594, 1017, 714], "formation_energy_eV": {"r²SCAN": -0.96, "HSE06": -0.83, "DD-PBE0": -0.48, "HISS": -0.49, "HSE06, relaxed": -0.8}, "of_which_the_images'_correction_in_r²SCAN_eV": 0.08, "to_add_for_a_free_energy_eV": {"for its H, against 0.05 bar of H₂": {"100 °C": 0.45}}}, {"charge": "0", "searched_without": "any start from the hydroxyl beside trapped electrons, which with one electron may be a form too, and the lowest", "starting_structures": "2, of which 2 gave electrons to the conduction band", "no_form": "r²SCAN found none here, and the hybrids weren't tried."}, {"charge": "−1", "searched_as": "H⁻ on metal", "starting_structures": "45, of which 6 went to another place or bonding and 13 gave electrons to the conduction band", "hydrogen_is": "H on metal", "hydrogen": [{"nearest_O_Å": 2.209, "its_metals": "In at 1.78 Å (5 O), In at 2.17 Å (5 O)", "Bader_charge_e": -0.4}], "from_the_chosen_site_Å": 2.83, "film's_change": {"furthest_move": "O by 0.65 Å", "move_over_0.5_Å": "4 O", "bonds_broken": "2 In–O, 1 Ga–O and 1 Zn–O", "bonds_made": "2 In–O and 1 Ga–O"}, "atoms_within_3.5_Å_xyz": "H 0.00 0.00 0.00; In -0.97 1.36 -0.62; In 1.43 -0.84 -1.40; O -0.03 -2.17 0.42; O 0.30 0.78 -2.36; O 1.17 -0.06 2.33; O -0.11 2.51 1.10; Zn 1.66 1.63 1.49; O 2.84 0.32 -0.40; O -2.79 1.43 0.30; O -2.41 0.15 -2.03; In 1.60 -2.06 1.79; O 0.00 -1.99 -2.52; Ga -1.00 -0.35 -3.20; In -1.75 -2.54 1.59", "H's_wavenumbers_cm⁻¹": [1602, 837, 521], "highest_filled_Kohn–Sham_level_with_over_8%_on_H,_where_near_or_over_the_valence_edge_eV": {"r²SCAN": -0.63, "HSE06": -1.45, "DD-PBE0": -2.28, "HISS": -2.23, "HSE06, relaxed": -1.55}, "formation_energy_eV": {"r²SCAN": 1.74, "HSE06": 1.59, "DD-PBE0": 1.22, "HISS": 1.19, "HSE06, relaxed": 1.57}, "of_which_the_images'_correction_in_r²SCAN_eV": 0.12, "to_add_for_a_free_energy_eV": {"for its H, against 0.05 bar of H₂": {"100 °C": 0.3}}}, {"charge": "−1", "searched_as": "a hydroxyl beside two trapped electrons", "starting_structures": "96, of which 56 gave electrons to the conduction band, 22 went to another place or bonding and 2 trapped their charge elsewhere in the film. The structure given was relaxed from a minimum of another search in this cell", "hydrogen_is": "a hydroxyl", "hydrogen": [{"nearest_O_Å": 1.006, "next_O_Å": 1.73, "between_those_O_Å": 2.72, "nearest_O's_metals": "Ga at 2.03 Å (5 O), Zn at 2.16 Å (5 O), In at 2.24 Å (7 O)", "Bader_charge_e": 0.61}], "trapped_electrons": {"of_the_highest_filled_level": "In with 5 O has 15% (and gains 0.52 e), In with 5 O has 10% (and gains 0.28 e), In with 5 O has 6% (and gains 0.19 e)", "closest_of_those_metals": "In–In at 2.99 Å, against 3.32 in the perfect film"}, "from_the_chosen_site_Å": 3.41, "film's_change": {"furthest_move": "O by 2.10 Å", "move_over_0.5_Å": "5 O", "bonds_broken": "4 In–O, 1 Ga–O and 1 Zn–O", "bonds_made": "4 In–O and 1 Ga–O"}, "atoms_within_3.5_Å_xyz": "H 0.00 0.00 0.00; O 0.84 -0.06 0.54; O -1.64 -0.07 -0.55; Ga -0.08 -0.37 2.33; O 0.15 -1.97 -1.37; Zn 1.74 1.75 -0.24; O -0.15 2.41 -0.60; In 1.55 -2.16 0.21; In -1.67 -2.21 -0.07; O -1.57 -1.33 1.93; O -0.25 1.52 2.46; Ga -0.94 2.55 1.07; In -1.44 1.45 -2.10; O 2.67 0.44 -1.93; O 1.19 -2.07 2.35; In 1.39 -0.90 -2.95; O 0.03 0.65 -3.44", "H's_wavenumbers_cm⁻¹": [2942, 1196, 1056], "trapped_electrons'_Kohn–Sham_level_eV": {"r²SCAN": 0.29, "HSE06": -0.03, "DD-PBE0": -0.72, "HISS": -0.3, "HSE06, relaxed": -0.34}, "formation_energy_eV": {"r²SCAN": 0.98, "HSE06": 0.92, "DD-PBE0": 0.61, "HISS": 0.91, "HSE06, relaxed": 0.85}, "of_which_the_images'_correction_in_r²SCAN_eV": 0.08, "to_add_for_a_free_energy_eV": {"for its H, against 0.05 bar of H₂": {"100 °C": 0.44}}, "relaxed_at_+1,_in_r²SCAN_at_the_lower_cutoff": {"over_the_form_given_at_+1_eV": 0.61, "film's_furthest_atom_from_its_first_place_Å": 1.53}}], "level_(+1/−1)_from_the_conduction_edge_eV": {"r²SCAN": 0.97, "HSE06": 0.88, "DD-PBE0": 0.55, "HISS": 0.7, "HSE06, relaxed": 0.83}, "that_level_with_each_form_at_−1_eV": {"searched as H⁻ on metal": {"r²SCAN": 1.35, "HSE06": 1.21, "DD-PBE0": 0.85, "HISS": 0.84, "HSE06, relaxed": 1.18}, "searched as a hydroxyl beside two trapped electrons": {"r²SCAN": 0.97, "HSE06": 0.88, "DD-PBE0": 0.55, "HISS": 0.7, "HSE06, relaxed": 0.83}}, "stable_charge_at_the_conduction_edge,_before_any_hop": {"r²SCAN": "+1", "HSE06": "+1", "DD-PBE0": "+1", "HISS": "+1", "HSE06, relaxed": "+1"}, "those_methods_agree_on_it": true, "notes": ["In the second form at −1, in r²SCAN and HSE06, the highest filled level lies over the conduction edge or within 0.3 eV of it, so in a larger cell the band may take its electrons.", "In the second form at −1, the film doesn't go back once the defect is undone, but in r²SCAN stays 1.18 eV over where it began."], "note_on_the_runs": "A run of rough relaxations has up to four, with the time of all and the steps of the longest.", "run_times": ["rough r²SCAN relaxations of a search, in our DFT code, 59 runs (174 to 175 atoms): 57 to 2,557 s each on 4 vCPUs (AMD EPYC, Intel Xeon).", "relaxations with a learned potential, and not DFT, 2 runs (175 atoms): 6 to 8 s each on one shared H100.", "r²SCAN relaxation and single point, in our DFT code, 7 runs (174 to 175 atoms): 168 to 380 s each on 8 vCPUs (AMD EPYC, Intel Xeon).", "single points in HSE06, DD-PBE0, HISS, with the search for lower states, in our DFT code, 2 runs (175 atoms): 772 to 799 s each on 16 vCPUs (AMD EPYC).", "HSE06 relaxation and single point, in our DFT code, 2 runs (175 atoms): 893 to 1,184 s each on 16 vCPUs (Intel Xeon).", "r²SCAN force constants by finite differences, in our DFT code, 3 runs (175 atoms): 224 to 519 s each on 8 vCPUs (AMD EPYC).", "the molecule H₂ in each method, in our DFT code (2 atoms): 179 s on 8 vCPUs (AMD EPYC).", "single points in HSE06, DD-PBE0, HISS, with the search for lower states, in our DFT code, 2 runs (174 to 175 atoms): 41 to 46 s each on one H100.", "HSE06 relaxation and single point, in our DFT code, 2 runs (174 to 175 atoms): 25 to 33 s each on one H100.", "single points in r²SCAN, HSE06, DD-PBE0, HISS, with the search for lower states, in our DFT code (174 atoms): 139 s on one H100.", "single points in HSE06, with the search for lower states, in our DFT code (174 atoms): 41 s on one H100."]}